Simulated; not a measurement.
{"step": "cyclo[C(CH2CH3)(SiCl)CHCHCHCH]* → cyclo[C(CH2CH3)(Si)CHCHCHCH]* + Cl*", "face": "IrSi(011)", "about": "Part of a network of reactions for the thermal atomic layer deposition of IrSi on itself. The slab was cut from the crystal at rev-vdW-DF2's lattice (a = 5.556, b = 3.295, c = 6.265 Å), and is 7.4 Å thick, with its lowest 50% of atoms held and Si outermost. In rev-vdW-DF2 it had the lowest surface energy, by only 1 to 3%, of 38 endings of 9 low-index faces that aren't polar, each in its smallest cell, at chemical potentials midway between those of the film's equilibria with its two neighbouring solids. In rev-vdW-DF2's tests of this slab with Cl, CO and an adatom, a finer k-mesh than the energies' moved an energy of adsorption by up to 0.03 eV (1.6%), and more held layers by 0.07 eV (4.1%), where the percentages are of those energies' mean size.", "method": "Plane-wave PAW DFT in our DFT code. rev-vdW-DF2 made the structures and vibrations, from starts that learned potentials proposed, and r²SCAN+rVV10, optB88-vdW and RPBE are single points on those structures. optB88-vdW is close kin to rev-vdW-DF2, so their agreement shows little, and RPBE has no dispersion, so it binds large fragments too weakly. A star marks what is adsorbed. Each fragment is alone in its cell on a clean face, where a film that grows is crowded and rough. Energies are electronic, with no zero-point energy unless they say so. The slab is Ir48Si48, with its lowest 48 atoms held, in a cell of 1.57 nm² by 25 Å, with a dipole correction. Its k-mesh is 2×2 shifted for structures and 2×2 shifted for energies, which are extrapolated from a Gaussian smearing of 0.2 eV. Each energy had a search for lower electronic states. rev-vdW-DF2's also tested for a magnet, and the other methods have spin only where it found one. Wavenumbers are with the slab held still, so by the reduced mass the stretch of a bond to one of its atoms is too low, by up to about half where that atom is much the lighter. Reactants and products are each at their lowest found, and apart, from runs that aren't among those timed here. Atoms count as bonded within 1.22 times the sum of their covalent radii plus 0.1 Å, and hollows of different stacking aren't told apart.", "search": "The learned potential PET-MAD began 18 scans and 40 guesses with the bonds half made, and refined the lowest, which it also tried at 24 other places. Another learned potential climbed from 32 copies of the lowest tops. DFT tried 3 of the lowest paths, and a lower one may exist. Moves between sites and conformers are taken to be faster than the step. One calculator jumped between all these structures, which is the likely cause of any warning on its trajectory's energy.", "known_errors": ["Against 15 barriers of small molecules on Ru, Rh, Ir and NiAl, derived from measurements (three are those of functionals that match molecular beams, one of them RPBE), the mean absolute error was 0.41 eV (46% of the mean size) in rev-vdW-DF2, 0.50 (55%) in r²SCAN+rVV10, 0.35 (39%) in optB88-vdW and 0.16 (18%) in RPBE. On average rev-vdW-DF2 put the 7 from the gas 0.56 eV (77%) too low, the 5 splittings on the surface 0.29 eV (31%) too low and the 3 recombinations 0.28 eV (22%) too high. In rev-vdW-DF2, 29 differences between them of over 0.2 eV (0.87 on average) were 58% off, and 86% had the right sign. So rev-vdW-DF2 missed our pass mark (0.2 eV and 25%, with differences under 50% off and 85% right in sign). RPBE met it. Trends between faces are barely tested. No measured case had a halogen, a precursor or a large ligand, or was on Mo or a silicide.", "A random 162 steps were searched again on PET-MAD alone, about three times as hard and from another seed. In rev-vdW-DF2 its top was over 0.1 eV lower (about 14% of a typical barrier) in 24, and that much higher in 11. Only 10 of the lower ones were converged saddles that lead to the products, and those were at most 0.5 eV lower.", "As a test of the program alone, VASP made r²SCAN+rVV10 single points on the same structures for 1099 steps of smaller fragments without spin. Its barriers differed from our DFT code's by a mean 0.004 eV (0.6% of their mean size), and by at most 0.03."], "outcome": "The top is a saddle that was converged on DFT's forces, with a negative curvature along its mode. DFT relaxations from its two sides gave the structures before and after it. Those could stop at 0.05 eV/Å, so either may be a shelf and no true minimum.", "top_above_the_reactants_eV": {"rev-vdW-DF2": 0.26, "r²SCAN+rVV10": 0.34, "optB88-vdW": 0.2, "RPBE": 0.02, "range": "0.32 eV, 156% of their mean size (0.14 eV without RPBE)"}, "reaction_energy_eV": {"rev-vdW-DF2": 0.06, "r²SCAN+rVV10": 0.15, "optB88-vdW": -0.01, "RPBE": -0.34, "range": "0.49 eV, 350% of their mean size (0.16 eV without RPBE)", "signs": "differ, but only by RPBE's"}, "rates": {"about": "By transition-state theory, at kT/h over the highest in free energy of the top and the two sides, with no tunnelling, diffusion or count of equivalent paths. Where two fragments meet, a constant is per site, and is to be multiplied by both coverages. The adsorbate's atoms vibrate harmonically on a rigid slab, with imaginary modes and those under 50 cm⁻¹ raised to that, which understates the entropy of what is loosely bound.", "°C": [200, 300, 400], "forward": {"rev-vdW-DF2_zero_point_change_to_the_top_eV": -0.01, "rev-vdW-DF2_prefactor_over_the_top_at_300_°C_per_s": "4.0e+12", "log10_rate_constant_per_s": {"rev-vdW-DF2": [10.0, 10.5, 10.8], "r²SCAN+rVV10": [9.0, 9.7, 10.1], "optB88-vdW": [10.6, 11.0, 11.2], "RPBE": [12.5, 12.5, 12.6], "range": [3.5, 2.8, 2.5], "range_without_RPBE": [1.6, 1.3, 1.1]}}, "backward": {"rev-vdW-DF2_zero_point_change_to_the_top_eV": 0.0, "rev-vdW-DF2_prefactor_over_the_top_at_300_°C_per_s": "1.3e+12", "log10_rate_constant_per_s": {"rev-vdW-DF2": [10.0, 10.4, 10.7], "r²SCAN+rVV10": [10.0, 10.4, 10.6], "optB88-vdW": [9.9, 10.3, 10.5], "RPBE": [8.2, 8.9, 9.4], "range": [1.8, 1.5, 1.3], "range_without_RPBE": [0.1, 0.1, 0.2]}}}, "in_rev-vdW-DF2": {"apart": {"cyclo[C(CH2CH3)(SiCl)CHCHCHCH]*": "Si to 2 Ir; C to 1 Si (×2); C to 1 Ir", "cyclo[C(CH2CH3)(Si)CHCHCHCH]*": "Si to 3 Ir and 2 Si; C to 1 Si (×2)", "Cl*": "Cl to 1 Si"}, "along_the_path": {"before": {"eV_against_the_top_on_the_structures_mesh": 0.0, "parting_Si9–Cl10_Å": 2.29, "bonded": "Si to 2 Ir and 1 Si; Cl to 1 Si; C to 1 Si (×2)"}, "top": {"eV_against_the_top_on_the_structures_mesh": 0.0, "parting_Si9–Cl10_Å": 2.48, "bonded": "Si to 2 Ir and 2 Si; Cl to 1 Si; C to 1 Si (×2)"}, "after": {"eV_against_the_top_on_the_structures_mesh": -0.21, "parting_Si9–Cl10_Å": 3.55, "bonded": "Si to 3 Ir and 2 Si; Cl to 1 Si; C to 1 Si (×2)"}}, "at_the_top": {"bonds_to_the_slab_Å": {"Si9–Ir(s)": [2.34, 2.46], "Si9–Si(s)": [2.69, 2.9], "Cl10–Si(s)": [2.33], "C11–Si(s)": [1.98], "C17–Si(s)": [1.95]}, "own_bonds_Å": {"C1–C5": 1.53, "C5–C8": 1.54, "C8–Si9": 1.96, "Si9–Cl10": 2.48, "C8–C11": 1.58, "C11–C13": 1.5, "C13–C15": 1.35, "C8–C17": 1.57, "C15–C17": 1.5}, "bader_charge_e": -0.79, "bader_charges_e": {"C1": 0.02, "C5": 0.06, "C8": -0.56, "Si9": 1.49, "Cl10": -0.66, "C11": -0.56, "C13": -0.06, "C15": -0.06, "C17": -0.59}, "work_function_eV": {"clean": 4.95, "with_it": 4.55}, "d_band_centre_of_the_bonded_atoms_when_clean_eV": -2.11, "largest_move_of_a_slab_atom_Å": 0.26, "wavenumbers_cm-1": "46 89 90 103 127 141 158 187 207 227 257 264 296 344 377 420 481 605 659 711 732 753 767 836 894 901 914 961 969 1020 1035 1056 1079 1091 1095 1179 1224 1259 1298 1309 1370 1430 1441 1455 1528 2912 2943 2946 2965 2981 3006 3015 3083 3103", "structure_Å": "C1 0.00 0.00 4.31; H2 0.82 0.20 3.61; H3 0.45 -0.26 5.28; H4 -0.56 0.94 4.45; C5 -0.90 -1.14 3.83; H6 -0.38 -2.10 3.94; H7 -1.79 -1.19 4.49; C8 -1.39 -1.03 2.37; Si9 0.01 -0.98 1.01; Cl10 2.00 -1.88 2.18; C11 -2.52 -2.10 2.12; H12 -2.40 -2.98 2.77; C13 -3.78 -1.31 2.34; H14 -4.76 -1.77 2.42; C15 -3.56 0.02 2.26; H16 -4.33 0.79 2.31; C17 -2.10 0.34 2.08; H18 -1.72 1.15 2.71; Si(s) 1.27 -1.14 -1.60; Ir(s) -1.07 -1.53 -0.99; Ir(s) 0.55 0.95 -0.42; Si(s) -1.83 0.81 0.21; Si(s) 2.95 -2.23 0.08; Si(s) -2.86 -2.63 0.24"}}, "doubts": ["Some of these results are doubtful; see the notes after them."], "notes_on_the_results": {"doubts": ["On a rigid slab the saddle has no imaginary mode, so its lowest one is left out of the rates."]}, "run_times": ["a search for a fragment's poses with the learned potential PET-MAD (114 atoms): 718 s on 16 vCPUs (AMD EPYC).", "a search for a step's saddles with the learned potential PET-MAD (114 atoms): 602 s on 16 vCPUs (Intel Xeon).", "rev-vdW-DF2 search for a saddle and its ends in our DFT code, with the learned potential PET-MAD choosing the steps, 2 runs (114 atoms): 420 to 2,446 s each on 16 vCPUs (AMD EPYC, Intel Xeon).", "rev-vdW-DF2 relaxation of a slab in our DFT code (96 atoms): 55 s on 16 vCPUs (AMD EPYC).", "rev-vdW-DF2 single point on a slab in our DFT code, with a search for lower electronic states, 3 runs (96 to 114 atoms): 29 to 321 s each on 16 vCPUs (AMD EPYC).", "r²SCAN+rVV10 single point on a slab in our DFT code, with a search for lower electronic states, 2 runs (96 to 114 atoms): 116 to 192 s each on 16 vCPUs (AMD EPYC).", "optB88-vdW single point on a slab in our DFT code, with a search for lower electronic states, 2 runs (96 to 114 atoms): 31 to 41 s each on 16 vCPUs (AMD EPYC).", "RPBE single point on a slab in our DFT code, with a search for lower electronic states, 2 runs (96 to 114 atoms): 21 to 32 s each on 16 vCPUs (AMD EPYC).", "searches for saddles and their ends with a learned potential, and not DFT (114 atoms): 22 s on one shared H100.", "rev-vdW-DF2 force constants of an adsorbate by finite differences in our DFT code, 3 runs (114 atoms): 835 to 2,128 s each on 16 vCPUs (AMD EPYC, Intel Xeon)."]}